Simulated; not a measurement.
{"formula": "CaCuBi2", "space_group": "P4/nmm", "property": "orbital make-up of the electronic states", "method": {"name": "r²SCAN+rVV10, with Löwdin's projections of the states", "program": "our DFT code", "known_error": "In our tests on 61 crystals, our DFT code and VASP agreed within 0.05 eV on a centre and 1 point on a share nine times in ten, but another choice of orbitals often changes a share by 10 to 60% of itself, and typically moves a centre by 0.1 eV, or by 0.3 for an early metal's d and 0.7 for a metal's p."}, "notes": ["Our DFT code projects the states on free atoms' orbitals, made orthogonal by Löwdin's method, and our own script averages over energy, so counts and shares are approximate.", "A shell's centre is the mean energy of the middle 80% of its filled states, over all its element's atoms, and its marks are the means around their 10% and 90% points. Its count includes its share of the bonds, so a formally empty shell has one too.", "Energies are from the Fermi level, and states are counted down to −12 eV, or −17 for Bi 6s and Bi 6p. A shell may have gaps between its marks, so its centre is a mean and needn't be a level. Weight in a distant band can pull a mark far out, and the centre too.", "Densities of states are of both spins, and are converged to about 5%, except beside narrow peaks and in dips. Those at the Fermi level are averaged over about 0.1 eV, so beside a steep edge they take in its tail.", "The rest of the states lies in shells that aren't named, such as most elements' outer s, or in no orbital, as between the atoms. Most metals' empty p shells aren't projected on, so their neighbours' counts and shares take in part of that weight.", "The empty d shell of Ca is projected on for the shares, and not for the counts.", "The d shell of Ca is wide enough to take in part of the neighbours' states, so its weight at the Fermi level can be too high.", "These states are calculated without spin–orbit coupling, which would split Bi 6p."], "structure": {"origin_choice": 2, "cell": {"a": 4.523, "c": 9.883}, "sites": [["Ca", "2c", 0.25, 0.25, 0.2341], ["Cu", "2a", 0.75, 0.25, 0], ["Bi", "2b", 0.75, 0.25, 0.5], ["Bi", "2c", 0.25, 0.25, 0.8477]], "relaxed_in": "r²SCAN+rVV10", "starting_structure": "a calculated one from the Alexandria database"}, "values": {"filled_shells": {"Cu 3d": {"electrons_per_atom": 9.8, "centre_eV": -3.05, "lower_mark_eV": -3.8, "upper_mark_eV": -2.2}, "Bi 6s": {"electrons_per_atom": 1.8, "centre_eV": -10.96, "lower_mark_eV": -12.1, "upper_mark_eV": -6.4}, "Bi 6p": {"electrons_per_atom": 3.9, "centre_eV": -2.57, "lower_mark_eV": -5.1, "upper_mark_eV": -0.5}}, "states_at_the_fermi_level_per_eV_per_atom": 0.39, "mean_states_per_eV_per_atom_in_ranges_from_the_fermi_level": {"−1.5 to 0 eV": 0.53, "−0.3 to 0 eV": 0.49, "0 to 0.3 eV": 0.39, "0 to 1.5 eV": 0.28}, "shares_at_the_fermi_level_percent": {"Bi 6p": 67, "Ca 3d": 17, "Cu 3d": 9, "Bi 6s": 2, "the rest": 5}, "states_at_the_fermi_level_per_eV_per_atom_of_its_element": {"Ca 3d": 0.26, "Cu 3d": 0.14, "Bi 6s": 0.019, "Bi 6p": 0.52}}, "ground_state": {"method": "r²SCAN+rVV10", "program": "our DFT code", "energy_above_hull_meV_per_atom": 74, "magnetic_order": "none"}, "notes_on_the_results": {"notes": ["Within 1.5 eV of the Fermi level the density of states, per eV and atom and averaged over about 0.1 eV, is highest (0.59) at −0.80 eV. Within 1.5 eV of the Fermi level it is lowest (0.18) at the upper end of that range.", "The remaining notes are on the crystal's structure and ground state.", "Spin–orbit coupling takes the ground state's density of states at the Fermi level from 0.39 to 0.47 per eV per atom."]}, "run_times": {"this_property": ["Our DFT code, r²SCAN+rVV10 single point with density of states, 2 runs (8 atoms, 256 k-points, 1,575-point k-mesh for the density of states): 17 to 18 s each on 16 vCPUs (AMD EPYC).", "Of these, the runs added for the analysis of the shells (methods run: r²SCAN+rVV10) used 4.5 vCPU-minutes.", "Of these, the runs added for the analysis of the Fermi level (methods run: r²SCAN+rVV10) used 4.8 vCPU-minutes.", "A calculation may also rest on runs that weren't added for it."]}}